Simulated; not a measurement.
{"material": "amorphous Si₆₇H₂₃N₁₀ at 2.330 g/cm³", "nominal_atomic_percent": {"H": 23.0, "N": 10.0, "Si": 67.0}, "how_its_cells_were_made": "Learned potentials (NEPs) cooled 6 melts of about 120 atoms (starting temperature 2700 to 3100 K) at 5.8 to 25 K/ps, at the stated density. Of several coolings of each, the amorphous one of lowest energy was annealed by the learned potential PET-MAD. The amorphous ones were 6 from NEP89. VASP, in r²SCAN+rVV10 without spin, then relaxed each glass's atoms at 0 K. Springs hindered gas molecules from forming while it was hot. The density is an input. So fast a quench leaves far more dangling bonds than a real film has, and the composition may really crystallise or unmix.", "cell": "Number 4 of 6. One cell's values scatter about the glass's.", "atoms_in_the_cell": {"H": 26, "N": 12, "Si": 78}, "structure": {"method": "A learned potential's quench, last relaxed in r²SCAN+rVV10 by our DFT code.", "cubic_cell_side_angstrom": 11.934, "positions_angstrom": {"H": [[4.38, 2.21, 7.44], [4.19, 5.19, 1.4], [7.5, 3.47, 11.15], [3.15, 6.63, 3.39], [2.62, 11.64, 10.59], [2.97, 6.73, 0.02], [3.68, 5.93, 5.57], [1.52, 5.1, 3.86], [0.17, 5.82, 2.29], [7.21, 8.25, 0.64], [7.44, 3.22, 6.43], [11.08, 4.73, 7.55], [6.95, 2.65, 4.35], [2.29, 4.93, 6.87], [2.49, 1.32, 5.6], [10.39, 2.98, 6.97], [0.88, 5.03, 8.87], [9.63, 2.63, 11.13], [2.21, 4.79, 0.09], [4.71, 3.62, 3.04], [5.87, 1.58, 6.18], [8.83, 4.97, 7.07], [10.05, 6.68, 6.84], [4.38, 1.86, 4.6], [0.38, 1.48, 10.65], [7.41, 6.41, 8.13]], "N": [[6.81, 5.16, 1.35], [1.04, 1.92, 10.02], [5.46, 3.04, 9.79], [3.48, 2.16, 11.53], [2.27, 0.44, 8.06], [5.39, 7.43, 2.36], [2.88, 3.55, 9.09], [1.58, 4.14, 11.55], [11.47, 3.26, 1.33], [11.26, 0.83, 8.2], [0.9, 2.82, 7.27], [4.84, 4.72, 7.54]], "Si": [[11.84, 4.29, 11.88], [10.86, 7.28, 9.67], [8.27, 4.32, 5.85], [2.6, 0.05, 6.37], [6.23, 0.51, 7.15], [0.43, 7.05, 4.22], [7.46, 1.27, 4.07], [8.9, 6.93, 2.48], [5.09, 2.8, 11.46], [0.91, 2.44, 2.09], [1.0, 7.27, 6.5], [5.32, 4.91, 0.46], [1.46, 10.59, 3.42], [11.91, 6.41, 0.93], [9.9, 10.03, 0.11], [11.79, 8.97, 3.09], [9.16, 0.25, 5.34], [5.4, 11.58, 9.14], [1.43, 11.31, 0.65], [5.25, 6.41, 10.56], [1.7, 4.16, 7.99], [8.58, 5.18, 1.0], [6.72, 5.84, 4.97], [2.76, 9.03, 9.11], [7.91, 1.94, 8.36], [0.21, 2.82, 5.62], [10.29, 8.55, 4.97], [4.72, 0.25, 1.87], [0.76, 10.84, 5.68], [9.98, 9.14, 8.51], [11.22, 6.2, 7.64], [11.4, 0.7, 4.97], [2.68, 9.4, 1.7], [7.11, 3.62, 9.7], [10.2, 6.26, 4.27], [0.0, 0.36, 2.62], [9.87, 3.41, 2.09], [2.28, 2.94, 10.57], [8.46, 1.49, 1.97], [8.01, 10.09, 10.68], [7.3, 5.92, 9.53], [10.33, 3.61, 10.22], [9.3, 5.71, 10.66], [6.73, 8.16, 5.47], [11.88, 10.55, 10.92], [3.09, 11.33, 9.19], [4.02, 3.27, 4.31], [6.65, 6.28, 2.7], [6.31, 11.53, 11.29], [0.93, 1.45, 8.37], [10.46, 8.17, 1.35], [4.76, 4.92, 5.8], [4.64, 11.0, 5.9], [1.83, 7.64, 0.38], [6.24, 8.8, 1.65], [8.51, 0.07, 9.51], [4.71, 10.12, 0.54], [6.34, 9.39, 9.14], [9.24, 10.38, 3.86], [4.44, 3.28, 8.45], [6.46, 1.39, 0.75], [1.72, 3.58, 4.0], [10.66, 11.41, 9.13], [7.85, 8.96, 7.4], [0.87, 8.46, 10.37], [10.17, 2.26, 8.24], [9.83, 11.52, 1.89], [11.61, 9.16, 6.79], [3.93, 7.9, 3.23], [5.71, 11.62, 3.92], [4.41, 6.16, 8.42], [4.62, 8.63, 10.51], [8.18, 11.26, 7.24], [4.43, 8.71, 5.49], [3.18, 7.74, 7.24], [10.17, 3.92, 4.54], [7.07, 9.68, 3.63], [2.76, 1.34, 0.98]]}}, "density": {"method": "It's an input.", "g_per_cm3": 2.33}, "pressure": {"method": "The static pressure at that density, in r²SCAN+rVV10 by our DFT code.", "known_error": "It was within 1.5 GPa of VASP's in 19 films. It depends on the quench, and isn't a prediction of a deposited film's stress.", "gpa": 3.1}, "thermal_conductivity": {"method": "Calculated by the harmonic theory of Allen and Feldman, in r²SCAN+rVV10 without spin, by our plane-wave PAW DFT code. That relaxed the cell's atoms again at its volume, to 0.003 eV/Å, and found its force constants by perturbation theory, at 500 eV and the k-point (¼, ¼, ¼). They were interpolated to 4×4×4 wavevectors. The long-ranged forces of the Born charges are left out in this cell, where the filled and empty levels at that k-point, which may be a defect's, lie within 0.5 eV, and the levels there are smeared by 0.05 eV. A mode's diffusivity sums its couplings to the others by the heat flux, and we gave that sum's delta function a Gaussian's standard deviation of 1.2 meV, which is four spacings of the lower half of the modes. The modes have Bose–Einstein statistics, and the structure is frozen at every temperature. Anharmonicity, the long free paths of sound waves, any electrons' heat and a film's interfaces are left out.", "known_error": "It failed its check, and can read far too low. For 17 films of silicon nitride, silicon and carbon at room temperature, it gave a median 0.7 of the measured value, and 0.4 to 1.0 for eight in ten. It told them apart no better than one constant does. Hydrogenated silicon came out at a third of the measured value, and a bulk diamond-like carbon at under a tenth. Three carbon films read 0.8 to 1.5 at room temperature, and 0.4 to 0.9 at 100 K.", "cautions": ["Some of these results are doubtful; see the notes after them."], "at_300_k_w_per_m_k": 0.623, "along_x_y_and_z_at_300_k_w_per_m_k": [0.687, 0.557, 0.624], "by_temperature_w_per_m_k": {"100 K": 0.363, "150 K": 0.48, "200 K": 0.551, "250 K": 0.594, "300 K": 0.623, "400 K": 0.655, "500 K": 0.672, "600 K": 0.682}, "notes_on_the_results": {"cautions": ["In this cell, halving or doubling the Gaussian changes the value at 100 K by 11%."]}}, "run_times": ["r²SCAN+rVV10 relaxation, perturbation theory and Allen–Feldman sums in our DFT code (116 atoms): 837 s on 16 vCPUs (AMD EPYC)."]}